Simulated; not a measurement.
{"material": "amorphous SiO₂/largely crystalline HfO₂ with an oxide layer of 50% La and 50% Sc", "family": "dipole layers between amorphous silica and largely crystalline hafnia", "design": {"dopant": "La", "codopant": "Sc", "share": 50}, "added_cations_1e14_per_cm2": {"La": 3.63, "Sc": 3.63}, "method": "Learned potentials made this structure. NEP89 quenched the two films, and PET-MAD relaxed them, and then, with every mass set to 25 u, melted the middle of the stack at 5000 K, held it at 3200 K for 4.5 ps, cooled it to 1400 K in 9 ps and then to 100 K, and relaxed it. r²SCAN at 500 eV (PAW, Γ point, dipole correction) then relaxed it for up to 12 steps, towards 0.12 eV/Å. Atoms tagged 0 stayed where the potentials put them, and those tagged 2 moved as one body. The undoped stacks' and crystalline oxides' values were calculated beforehand in the DFT code, with the same PAW files. A threshold shift is the vacuum step of a blank, which is the same stack with a layer of HfO₂, less this stack's.", "check_against_measurements": "This method missed its check: for six elements, differences between mean shifts were 0.32 V off, where 0.25 was allowed and predicting no change gives 0.44. That supports a large change's direction, and not its size. The other quantities are unchecked. Measured with Sc alone, in other stacks: −0.05 V for a whole film of its oxide, with fixed charge taken out (Adachi et al., ECS Transactions 11(4), 157, 2007).", "limits": "There is no silicon channel, gate metal or fixed charge, and the layer was put at the interface by hand. The potentials have no explicit long-range electrostatics. PET-MAD's energies favour large dipoles more than r²SCAN's do, so it probably exaggerates differences between layers. The slab's free faces can set its gap. The melt's height is fixed by an assumed volume for each oxide, which the added thickness mostly repeats.", "note": "This is one small glass. Its step scatters from glass to glass by 0.6 to 1.2 V, depending on the layer, so only the mean of many is a prediction. A state's shares are as the DFT code divides it among the atoms, and another division would give other shares.", "zero_of_the_shifts": "The blank only adds HfO₂ to HfO₂, which should shift nothing, yet its vacuum step lies 0.26 ± 0.05 V from that of the stack with no layer, for an unknown cause. So the zero of these shifts is unsure by about that much, and those from the blank were mostly more negative than the measured ones.", "threshold_shift_of_all_cells_V": {"mean": -0.437, "standard_error": 0.065, "cells": 128, "mean_from_the_stack_with_no_layer": -0.172}, "r2SCAN": {"vacuum_step_hafnia_less_silica_eV": -0.801, "slab_gap_eV": 4.003, "highest_filled_state_shares": {"O": 0.95, "Si": 0.02, "Hf": 0.02, "La": 0.01, "Sc": 0.01}, "lowest_empty_state_shares": {"O": 0.39, "Si": 0.0, "Hf": 0.6, "La": 0.0, "Sc": 0.0}, "threshold_shift_V": -0.894, "largest_force_left_eV_per_angstrom": 0.367, "dopants": {"La": {"effective_coordination_number": 5.1, "oxygen_bond_angstrom": 2.391, "share_of_its_oxygens_on_Si": 0.44, "share_of_its_oxygens_on_Hf": 0.56}, "Sc": {"effective_coordination_number": 5.45, "oxygen_bond_angstrom": 2.154, "share_of_its_oxygens_on_Si": 0.3, "share_of_its_oxygens_on_Hf": 0.7}}, "Si_O_Si_bridges": 40, "oxygens_on_one_Si": 16, "O_O_bonds": 0}, "structure_from_the_learned_potentials": {"cell_angstrom": [10.5, 10.5, 29.0], "elements": "O O O O O Si Si O O O O O O O Si O O Si O O O Si Si Si Si O O Si O O O Si O Si O O O O O O O Si O O O Si O Si O O Si Si O O Si O Si O O Si Si O O O Si O Si O O Si O Si O O O O Hf Hf O Hf Hf O O O O O O O O Hf O O Hf Hf O Hf O Hf Hf O O O Hf O Hf Hf O Hf O Hf O O O O Hf O Hf Hf O Hf O Hf O Hf O O O O O O O O O O O O O O O Hf Hf Hf O O O La La Sc O La O O O O La O O Sc O Sc O O O Sc", "tags": "00010000110000011110000101110100111110010010011010111110110100111001111021121221221111122221212221111121122211212212122211121112221211222121211211111111111111111111", "positions_angstrom": [[8.595, 2.858, 5.154], [7.49, 2.323, 7.464], [4.572, 2.184, 7.749], [0.359, 1.622, 14.313], [8.938, 7.068, 8.406], [7.246, 3.088, 6.055], [4.482, 1.883, 6.16], [7.182, 4.684, 6.338], [5.704, 6.026, 10.962], [4.076, 0.31, 9.636], [0.291, 10.341, 7.819], [3.583, 8.041, 5.702], [9.866, 8.601, 6.113], [5.073, 6.066, 6.266], [10.054, 2.414, 5.756], [6.859, 2.675, 12.537], [2.056, 2.542, 12.599], [4.482, 1.816, 9.331], [1.974, 9.274, 10.296], [5.875, 2.416, 5.476], [7.478, 7.368, 6.304], [3.532, 6.531, 6.306], [8.811, 2.454, 8.386], [1.296, 6.087, 15.121], [6.568, 6.095, 6.841], [8.528, 4.092, 8.883], [4.44, 8.324, 10.089], [3.407, 2.744, 11.789], [2.935, 6.519, 7.827], [3.262, 5.319, 10.07], [10.207, 0.818, 5.418], [3.209, 9.513, 6.29], [3.756, 6.445, 12.676], [0.648, 8.816, 11.09], [2.248, 9.11, 14.774], [4.454, 1.578, 12.351], [9.02, 1.187, 9.343], [2.65, 5.409, 5.493], [6.499, 6.269, 8.462], [5.89, 2.033, 10.147], [4.184, 0.282, 5.914], [2.167, 3.931, 6.034], [0.804, 5.55, 9.32], [8.343, 9.506, 7.931], [10.048, 2.59, 7.366], [8.148, 5.702, 9.044], [3.357, 2.67, 10.159], [9.527, 10.202, 8.828], [8.769, 5.977, 10.532], [0.786, 3.398, 5.33], [4.229, 5.601, 11.363], [0.789, 8.803, 14.164], [9.873, 9.397, 10.193], [0.159, 4.558, 11.705], [10.456, 5.784, 10.707], [2.064, 4.099, 7.668], [3.397, 9.354, 9.49], [0.44, 6.216, 16.502], [1.741, 9.798, 5.694], [7.155, 3.757, 13.751], [8.673, 8.107, 7.137], [3.147, 9.31, 7.892], [0.461, 7.23, 11.232], [2.889, 6.347, 15.428], [6.856, 6.758, 14.244], [3.262, 2.797, 5.629], [2.335, 5.307, 8.739], [5.434, 6.832, 15.102], [6.927, 8.041, 13.261], [6.022, 1.552, 11.72], [8.771, 3.715, 13.889], [0.245, 10.005, 6.229], [3.961, 2.752, 23.779], [9.828, 2.757, 20.084], [2.692, 6.497, 19.808], [1.52, 2.751, 23.84], [9.868, 1.176, 16.013], [2.669, 4.5, 23.414], [9.169, 8.0, 21.825], [3.938, 8.114, 19.577], [0.081, 6.25, 22.315], [9.21, 9.755, 23.775], [8.141, 7.203, 18.002], [3.248, 2.721, 16.033], [8.159, 6.717, 15.182], [7.858, 9.51, 19.669], [4.687, 2.83, 20.085], [9.209, 2.755, 23.778], [6.768, 2.752, 23.832], [2.668, 1.0, 23.413], [6.449, 1.003, 22.014], [10.478, 8.213, 18.13], [7.915, 4.502, 23.406], [9.005, 4.603, 19.737], [1.52, 9.749, 23.838], [0.082, 2.752, 22.309], [9.172, 1.008, 21.822], [0.2, 3.418, 13.372], [3.928, 0.94, 19.683], [5.014, 4.796, 18.044], [1.241, 4.615, 14.49], [7.358, 1.326, 18.676], [2.668, 7.999, 23.415], [6.686, 5.341, 13.418], [1.824, 2.706, 17.378], [5.33, 6.253, 22.305], [6.445, 4.503, 22.016], [7.916, 8.001, 23.407], [4.188, 4.125, 12.209], [1.219, 9.955, 18.383], [3.921, 1.003, 21.828], [2.537, 8.161, 17.755], [6.769, 6.253, 23.831], [3.962, 9.755, 23.785], [9.028, 7.938, 19.712], [3.92, 8.006, 21.828], [8.967, 0.858, 19.669], [7.918, 1.003, 23.405], [1.197, 1.001, 22.024], [0.084, 9.75, 22.308], [5.142, 6.293, 20.174], [1.333, 6.507, 18.319], [7.656, 4.357, 18.361], [5.331, 2.752, 22.306], [10.444, 6.101, 19.814], [7.949, 1.39, 15.64], [2.136, 4.514, 18.367], [1.195, 4.503, 22.028], [1.522, 6.25, 23.846], [3.964, 6.253, 23.782], [2.681, 9.717, 19.772], [6.769, 9.753, 23.833], [10.418, 9.757, 20.19], [1.558, 0.58, 16.669], [9.166, 4.508, 21.823], [3.918, 4.506, 21.825], [9.21, 6.252, 23.787], [2.123, 1.554, 19.003], [1.197, 7.996, 22.026], [9.031, 7.973, 16.407], [5.33, 9.753, 22.31], [3.848, 4.706, 19.619], [7.871, 6.245, 20.233], [6.446, 8.003, 22.016], [10.465, 2.89, 16.807], [6.465, 8.107, 10.938], [6.812, 10.245, 14.458], [6.417, 9.905, 18.269], [10.084, 9.396, 15.15], [2.86, 0.943, 14.631], [6.572, 0.071, 11.971], [7.59, 9.302, 16.522], [5.186, 9.758, 20.159], [5.227, 8.053, 17.988], [6.171, 2.784, 17.219], [9.909, 0.408, 17.968], [4.738, 9.871, 15.298], [3.934, 8.195, 16.008], [6.056, 3.507, 14.928], [6.515, 6.127, 18.616], [4.894, 0.773, 17.96], [0.598, 7.184, 14.141], [0.637, 9.38, 12.623], [4.302, 5.352, 14.234]]}, "structure_after_r2SCAN": {"cell_angstrom": [10.5, 10.5, 29.0], "elements": "O O O O O Si Si O O O O O O O Si O O Si O O O Si Si Si Si O O Si O O O Si O Si O O O O O O O Si O O O Si O Si O O Si Si O O Si O Si O O Si Si O O O Si O Si O O Si O Si O O O O Hf Hf O Hf Hf O O O O O O O O Hf O O Hf Hf O Hf O Hf Hf O O O Hf O Hf Hf O Hf O Hf O O O O Hf O Hf Hf O Hf O Hf O Hf O O O O O O O O O O O O O O O Hf Hf Hf O O O La La Sc O La O O O O La O O Sc O Sc O O O Sc", "tags": "00010000110000011110000101110100111110010010011010111110110100111001111021121221221111122221212221111121122211212212122211121112221211222121211211111111111111111111", "positions_angstrom": [[8.595, 2.858, 5.154], [7.49, 2.323, 7.464], [4.572, 2.184, 7.749], [0.463, 1.576, 14.007], [8.938, 7.068, 8.406], [7.246, 3.088, 6.055], [4.482, 1.883, 6.16], [7.182, 4.684, 6.338], [5.537, 6.178, 11.048], [4.061, 0.323, 9.644], [0.291, 10.341, 7.819], [3.583, 8.041, 5.702], [9.866, 8.601, 6.113], [5.073, 6.066, 6.266], [10.054, 2.414, 5.756], [7.027, 2.656, 12.37], [2.205, 2.561, 12.488], [4.528, 1.799, 9.297], [1.965, 9.248, 10.233], [5.875, 2.416, 5.476], [7.478, 7.368, 6.304], [3.532, 6.531, 6.306], [8.811, 2.454, 8.386], [1.252, 6.104, 15.053], [6.568, 6.095, 6.841], [8.533, 4.091, 8.866], [4.449, 8.346, 10.043], [3.555, 2.755, 11.696], [2.935, 6.519, 7.827], [3.174, 5.32, 10.13], [10.207, 0.818, 5.418], [3.209, 9.513, 6.29], [3.477, 6.178, 12.851], [0.65, 8.775, 11.016], [2.42, 9.132, 14.504], [4.602, 1.557, 12.219], [9.028, 1.186, 9.343], [2.65, 5.409, 5.493], [6.499, 6.269, 8.462], [5.982, 2.012, 10.014], [4.184, 0.282, 5.914], [2.167, 3.931, 6.034], [0.776, 5.614, 9.218], [8.343, 9.506, 7.931], [10.048, 2.59, 7.366], [8.154, 5.695, 9.028], [3.443, 2.711, 10.082], [9.527, 10.202, 8.828], [8.768, 5.978, 10.508], [0.786, 3.398, 5.33], [4.119, 5.605, 11.471], [0.909, 8.923, 14.036], [9.862, 9.355, 10.159], [0.176, 4.471, 11.509], [10.455, 5.773, 10.626], [2.064, 4.099, 7.668], [3.4, 9.365, 9.475], [0.315, 6.091, 16.391], [1.741, 9.798, 5.694], [7.313, 3.823, 13.509], [8.673, 8.107, 7.137], [3.147, 9.31, 7.892], [0.466, 7.194, 11.226], [2.785, 6.347, 15.611], [6.863, 6.677, 14.015], [3.262, 2.797, 5.629], [2.335, 5.307, 8.739], [5.426, 6.579, 14.851], [6.866, 8.049, 13.135], [6.165, 1.548, 11.575], [8.913, 3.659, 13.771], [0.245, 10.005, 6.229], [4.339, 2.907, 23.386], [10.208, 2.921, 19.701], [3.039, 6.647, 19.406], [1.897, 2.906, 23.447], [10.004, 1.272, 15.728], [3.047, 4.656, 23.021], [9.547, 8.155, 21.432], [4.282, 8.273, 19.213], [0.458, 6.405, 21.922], [9.588, 9.911, 23.382], [8.466, 7.356, 17.707], [3.357, 3.176, 15.426], [8.136, 6.769, 15.01], [8.24, 9.661, 19.312], [5.073, 2.989, 19.681], [9.587, 2.91, 23.385], [7.146, 2.908, 23.44], [3.046, 1.155, 23.02], [6.827, 1.158, 21.621], [10.849, 8.364, 17.722], [8.293, 4.657, 23.014], [9.4, 4.786, 19.346], [1.897, 9.904, 23.445], [0.46, 2.907, 21.916], [9.549, 1.164, 21.429], [0.312, 3.412, 13.197], [4.284, 1.114, 19.286], [5.314, 4.962, 17.65], [1.307, 4.75, 14.217], [7.713, 1.462, 18.364], [3.046, 8.154, 23.022], [7.097, 5.378, 13.047], [2.081, 2.889, 16.962], [5.708, 6.408, 21.912], [6.822, 4.658, 21.623], [8.293, 8.157, 23.014], [4.383, 4.068, 12.141], [1.585, 10.103, 18.032], [4.299, 1.158, 21.435], [2.877, 8.37, 17.428], [7.146, 6.408, 23.438], [4.34, 9.91, 23.392], [9.423, 8.096, 19.34], [4.298, 8.162, 21.435], [9.332, 1.017, 19.322], [8.296, 1.158, 23.012], [1.575, 1.157, 21.631], [0.462, 9.905, 21.916], [5.487, 6.434, 19.796], [1.723, 6.655, 17.893], [7.992, 4.515, 18.031], [5.709, 2.907, 21.913], [10.838, 6.291, 19.44], [8.076, 1.523, 15.43], [2.453, 4.623, 18.024], [1.573, 4.658, 21.635], [1.899, 6.405, 23.453], [4.342, 6.408, 23.389], [3.04, 9.898, 19.426], [7.147, 9.908, 23.44], [10.802, 9.904, 19.806], [1.942, 0.789, 16.332], [9.544, 4.664, 21.43], [4.295, 4.662, 21.432], [9.588, 6.407, 23.394], [2.512, 1.752, 18.601], [1.575, 8.152, 21.633], [9.3, 7.95, 16.052], [5.708, 9.908, 21.917], [4.178, 4.848, 19.236], [8.251, 6.385, 19.895], [6.824, 8.159, 21.623], [10.716, 3.003, 16.434], [6.5, 8.129, 10.829], [7.039, 10.258, 14.232], [6.784, 10.041, 17.929], [10.26, 9.606, 15.002], [3.096, 0.938, 14.347], [6.726, 0.066, 11.772], [7.893, 9.384, 16.23], [5.55, 9.913, 19.758], [5.54, 8.163, 17.609], [6.571, 2.937, 16.938], [10.278, 0.564, 17.636], [4.934, 9.861, 14.978], [4.184, 8.183, 15.718], [6.145, 3.693, 14.65], [6.853, 6.262, 18.268], [5.245, 0.939, 17.551], [0.519, 7.332, 14.24], [0.644, 9.403, 12.505], [4.108, 4.974, 14.416]]}, "run_times": ["melt and quench of 2 cells with the learned potential PET-MAD, 64 runs (164 atoms): 2,180 to 5,998 s each on 4 vCPUs (AMD EPYC, Intel Xeon).", "r²SCAN relaxation, 128 runs (164 atoms): 141 to 934 s each on 16 vCPUs (AMD EPYC, Intel Xeon).", "HSE06 single point, 4 runs (164 atoms): 595 to 769 s each on 16 vCPUs (AMD EPYC, Intel Xeon)."]}